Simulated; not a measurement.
{"formula": "Pr2Cu2O5", "space_group": "Pbam", "property": "band gap and magnetic moments under pressure", "method": {"name": "r²SCAN, from cells of slightly less and more volume with the shape and atoms relaxed, at 0 K", "program": "our DFT code", "known_error": "In our tests of r²SCAN on nine mostly stiff crystals without moments, the gap's dE/d ln V was on average 1.0 eV from the measured one and its dE/dP 7 meV per GPa, though a soft crystal's error per GPa can be many times that, and those tests say nothing of a magnet's slopes; none of those tests used our PAW files with 4f in the core."}, "notes": ["With 4f held in the core, the band edges are those of the other electrons, and the real crystal may have a 4f level between them.", "The remaining notes are on the crystal's structure and ground state.", "Pr is calculated as trivalent, with its 4f electrons held in the core, so their moment and levels are left out. Its PAW file is pslibrary's, regenerated with an added f projector that was set by agreement with VASP.", "Pr's filled 4f level can really lie above the anions' bands, and narrow the gap greatly.", "r²SCAN can choose the wrong magnetic order, or give one to a crystal that really has none."], "caution": "Some of these results are doubtful; see the notes after them.", "values": {"gap_slope_with_pressure_meV_per_GPa": -7.9, "gap_slope_with_log_volume_eV": 1.07, "least_direct_gap_slope_with_log_volume_eV": 0.87, "log_moment_slope_with_log_volume": 0.38, "hydrostatic_bulk_modulus_GPa": 135}, "structure": {"cell": {"a": 5.634, "b": 10.236, "c": 3.8}, "sites": [["Pr", "4g", 0.1595, 0.147, 0], ["Cu", "4h", 0.1944, 0.4026, 0.5], ["O", "2b", 0, 0, 0.5], ["O", "4g", 0.2215, 0.399, 0], ["O", "4h", 0.0791, 0.7095, 0.5]], "relaxed_in": "r²SCAN", "starting_structure": "a calculated one from the Materials Project"}, "ground_state": {"method": "r²SCAN", "program": "our DFT code", "energy_above_hull_meV_per_atom": 15, "band_gap_eV": 0.92, "magnetic_order_without_4f_moments": "antiferromagnetic"}, "notes_on_the_results": {"notes": ["With 2% less and more volume (steps of 0.02 in ln V), and the shape and atoms relaxed, in the same magnetic order, the pressure changes by +2.79 and −2.61 GPa, which is a bulk modulus of 135 GPa. Each 1% of volume changes a by 0.65%, b by 0.22% and c by 0.13%.", "The r²SCAN gap changes by −24 meV when squeezed and by +19 meV when stretched, so dE/d ln V is 1.07 eV and dE/dP is −7.9 meV per GPa.", "The least direct gap changes by −20 meV when squeezed and by +15 meV when stretched, so its dE/d ln V is 0.87 eV and its dE/dP is −6.5 meV per GPa.", "The integral of the spin density's size, which is 0.17 μB per atom, changes by −0.77% when squeezed and by +0.75% when stretched, so d ln m/d ln V is 0.38.", "A slope of under 1 eV in the volume is within the method's error, so even its sign is unsure.", "The remaining notes are on the crystal's structure and ground state.", "Without a U, the gap in r²SCAN of a compound with moments on an open d shell can be several times too narrow."]}, "run_times": {"this_property": ["Our DFT code, r²SCAN relaxation in a fixed cell, 8 runs (36 atoms, 90 k-points, spin-polarised): from 46 s (3 steps) to 84 s (5 steps) on 16 vCPUs (AMD EPYC), summing to 8.6 min.", "Our DFT code, r²SCAN single point with band energies, 3 runs (36 atoms, 90 k-points, bands at 55 k-points, spin-polarised): 47 to 66 s each on 16 vCPUs (AMD EPYC), summing to 2.8 min.", "Together these used 3.0 vCPU-hours."]}}